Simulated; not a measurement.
{"formula": "LaScZrIr2", "space_group": "I-4m2", "property": "relaxed structure and formation energy", "method": {"name": "r²SCAN", "program": "dft", "known_error": "On alloys and other crystals with few anions or none in our tests, it missed measured formation enthalpies by 0.05 eV per atom and volumes by 1.5% on average. Its competing phases and elements may have used any of our builds. Put on one zero, their energies agreed within 0.13 meV per atom in nine of ten, but about one magnetic run in fifty ended in another state."}, "notes": ["A learned potential took the relaxation's first steps, and DFT finished it. No distortion of lower symmetry was looked for, except any that an order of spins or orbitals brings, so the crystal may be unstable against one.", "The values with spin–orbit coupling rest on a further run, with no atom moved. All the others leave it out.", "The hull is built from a list of measured and predicted phases of these elements, in the same method. Most of those were relaxed by a learned potential and then loosely by DFT, which in a few left the potential's cell as it was.", "In our tests the cohesive energies of 22 transition metals missed by 0.4 eV per atom on average, and a compound carries its elements' errors in proportion.", "The states at the Fermi level are averaged over about 0.1 eV.", "Our list of phases has no other structure of this formula, so none was compared."], "structure": {"cell": {"a": 4.419, "c": 11.492}, "sites": [["La", "2a", 0, 0, 0], ["Sc", "2c", 0, 0.5, 0.25], ["Zr", "2d", 0, 0.5, 0.75], ["Ir", "4e", 0, 0, 0.3858]], "relaxed_in": "r²SCAN", "before_relaxation": {"source": "a calculated one from the Alexandria database", "space_group": "I-4m2", "cell": {"a": 4.427, "c": 11.568}, "sites": [["La", "2a", 0, 0, 0], ["Sc", "2c", 0, 0.5, 0.25], ["Zr", "2d", 0, 0.5, 0.75], ["Ir", "4e", 0, 0, 0.3857]]}}, "values": {"formation_energy_eV_per_atom": -0.854, "energy_above_hull_meV_per_atom": 49, "cohesive_energy_eV_per_atom": 6.43, "band_gap_eV": 0.0, "states_at_fermi_level_per_eV_per_atom": 0.8, "unenhanced_sommerfeld_coefficient_mJ_per_K2_per_mol_of_atoms": 1.88, "density_g_per_cm3": 9.76, "volume_Å3_per_atom": 22.44, "magnetic_order": "none", "formation_energy_with_spin_orbit_eV_per_atom": -0.855, "band_gap_with_spin_orbit_eV": 0.0, "states_at_fermi_level_with_spin_orbit_per_eV_per_atom": 0.66, "dimensions_of_bonding": 3, "is_polar": false, "nearest_neighbours_Å": {"Ir–Ir": 2.63, "Sc–Ir": 2.7, "Zr–Ir": 2.7, "La–Ir": 3.39}, "neighbours": {"La": "8 Ir at 3.39 Å, 4 Sc at 3.62 Å and 4 Zr at 3.62 Å", "Sc": "4 Ir at 2.70 Å, 4 Zr at 3.12 Å and 4 La at 3.62 Å [distorted cuboctahedron]", "Zr": "4 Ir at 2.70 Å, 4 Sc at 3.12 Å and 4 La at 3.62 Å [distorted cuboctahedron]", "Ir": "1 Ir at 2.63 Å, 2 Sc at 2.70 Å, 2 Zr at 2.70 Å and 4 La at 3.39 Å"}, "lowest_mixture_of_other_formulas": [{"formula": "LaZrIr", "space_group": "P4/nmm", "share_of_atoms": 0.6, "formation_energy_eV_per_atom": -0.757, "structure_is_from": "OQMD"}, {"formula": "ScIr", "space_group": "Pm-3m", "share_of_atoms": 0.4, "formation_energy_eV_per_atom": -1.122, "structure_is_from": "the Materials Project"}], "energy_above_that_mixture_meV_per_atom": 49}, "notes_on_the_results": {"notes": ["The formation energy is relative to double hcp La, hcp Sc (ferromagnetic in r²SCAN, unlike the real metal; the moments lower that metal by about 40 meV per Sc atom), ω-Zr (lower in r²SCAN than its usual form) and fcc Ir.", "No lower state came from starting with parallel or opposed spins."]}, "run_times": {"relaxation_and_ground_state": ["The learned potential PET-MAD, first guess at the structure, which DFT may not use (5 atoms): 11 s on 4 vCPUs (AMD EPYC).", "r²SCAN single point, 14 runs: from 7 s (5 atoms, 288 k-points, light settings) to 25 s (10 atoms, 144 k-points, spin-polarised, light settings) on 4 vCPUs (AMD EPYC), summing to 3.5 min.", "r²SCAN single point (10 atoms, 144 k-points, spin-polarised, light settings): 17 s on 16 vCPUs (AMD EPYC).", "r²SCAN relaxation (5 atoms, 400 k-points, 5 steps): 22 s on 4 vCPUs (AMD EPYC).", "r²SCAN single point with band energies (5 atoms, 400 k-points, bands at 184 k-points): 21 s on 4 vCPUs (AMD EPYC).", "r²SCAN single point with density of states (5 atoms, 243 k-points, 1,944-point k-mesh for the density of states): 19 s on 4 vCPUs (AMD EPYC).", "r²SCAN+SOC single point with density of states (5 atoms, 243 k-points, 1,944-point k-mesh for the density of states): 28 s on 16 vCPUs (AMD EPYC).", "Together these used 31 vCPU-minutes."]}}